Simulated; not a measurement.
{"formula": "RbHoS2", "space_group": "R-3m", "property": "effective masses", "method": {"name": "r²SCAN+rVV10 without spin–orbit coupling or phonons, as the bare bands' conductivity masses, averaged over each edge's carriers at 300 K", "program": "Our DFT code and BoltzTraP2 26.3.1", "known_error": "We have no test with 4f electrons in the core, and in our tests against HSE06 with spin–orbit coupling, r²SCAN's mean masses were 8% off for the electrons of 12 semiconductors and 13% off for the holes of nine, which were mostly too light."}, "notes": ["A carrier's mass is the harmonic mean over directions.", "The distance to the next band is the least at one k-point, among the states within 0.1 eV of the edge.", "Real 4f levels, which are left out, can lie within the gap, and then take the place of a band edge.", "Spin–orbit coupling splits a degenerate valence top, and can make the holes' density-of-states mass lighter.", "Coordinates of k are in the reciprocal axes of the conventional cell.", "The remaining notes are on the crystal's structure and ground state.", "Ho is calculated as trivalent, with its 4f electrons held in the core, so their moment and levels are left out. Its PAW file is pslibrary's, regenerated with an added f projector that was set by agreement with VASP.", "The gap in r²SCAN+rVV10 is usually too narrow, but the 4f levels that are left out, above all Pr's and Tb's, can really lie inside a wide gap, and make the real one narrower still."], "structure": {"cell": {"a": 4.016, "c": 22.819}, "sites": [["Rb", "3a", 0, 0, 0], ["Ho", "3b", 0, 0, 0.5], ["S", "6c", 0, 0, 0.231]], "relaxed_in": "r²SCAN+rVV10", "starting_structure": "a measured one from the Crystallography Open Database"}, "values": {"electron_mass_mₑ": 0.53, "electron_masses_by_direction_mₑ": {"in the ab plane": 0.48, "along c": 0.66}, "electron_density_of_states_mass_mₑ": 1.3, "effective_density_of_conduction_states_at_300_K_per_cm3": 3.8e+19, "conduction_bottom_at": "zone-boundary point k = (0, 0.5, 1)", "distance_to_the_next_conduction_band_eV": 2.68, "hole_mass_mₑ": 0.85, "hole_masses_by_direction_mₑ": {"in the ab plane": 0.61, "along c": 4.4}, "hole_density_of_states_mass_mₑ": 1.7, "effective_density_of_valence_states_at_300_K_per_cm3": 5.8e+19, "valence_top_at": "Γ", "distance_to_the_next_valence_band_eV": 0.0}, "ground_state": {"method": "r²SCAN+rVV10", "program": "our DFT code", "energy_above_hull_meV_per_atom": 0, "magnetic_order_without_4f_moments": "none"}, "notes_on_the_results": {"notes": ["Two bands meet at the valence top."]}, "run_times": {"this_property": ["Our DFT code, r²SCAN+rVV10 single point with band energies, 6 runs (4 atoms, 100 k-points): from 5 s (bands at 58 k-points) to 12 s (bands at 253 k-points) on 4 vCPUs (AMD EPYC), summing to 51 s.", "BoltzTraP2, band interpolation and Boltzmann transport (4 atoms, 4 bands, 637 irreducible k-points): 43 s on 4 vCPUs (AMD EPYC).", "Together these used 6.3 vCPU-minutes."]}}